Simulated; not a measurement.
{"formula": "K3Ta3O6(BO3)2", "space_group": "P-62m", "property": "second-order optical susceptibility", "method": {"name": "r²SCAN perturbation theory to third order, for the electrons at low frequency with the ions held", "program": "The DFT code, with our own scripts for the figures over directions", "known_error": "In our tests on 17 crystals with gaps over 1.5 eV in r²SCAN, a main entry was typically 15% from the one measured with infrared light and at worst 3 times it, in NaNO₂, and small entries were far rougher."}, "notes": ["The response has local fields but no excitons, and keeps r²SCAN's own gap, which is about 3.2 eV on its k-mesh, though a mesh can miss the band edges.", "d is half of χ⁽²⁾, in Voigt's notation with x along a and z along c. Symmetry, and Kleinman's at low frequency, gives the entries that aren't listed, and all change sign in the inverted crystal.", "A powder's d is Kurtz and Perry's root mean square over orientations, which ignores phase matching. The largest d is a size, without its sign.", "Miller's ratio is the powder's d over the cube of the mean linear susceptibility.", "The values leave out spin–orbit coupling.", "The remaining notes are on the crystal's structure and ground state.", "In a wide-gap oxide of Ti, V, Nb, Ta, Mo or W, the gap in r²SCAN is typically 0 to 15% below the measured edge of absorption, by our tests."], "values": {"powder_d_pm_per_V": 0.61, "largest_d_with_pump_and_harmonic_polarised_alike_pm_per_V": 0.88, "light_polarised_for_that_d": "along a", "d_pm_per_V": {"d11": 0.88}, "refractive_indices_for_light_polarised": {"across c": 1.95, "along c": 2.006}, "miller_ratio_pm_per_V": 0.026}, "structure": {"cell": {"a": 8.804, "c": 3.904}, "sites": [["K", "3f", 0.4045, 0, 0], ["Ta", "3g", 0.7537, 0, 0.5], ["B", "2d", "1/3", "2/3", 0.5], ["O", "3f", 0.7367, 0, 0], ["O", "3g", 0.1802, 0, 0.5], ["O", "6k", 0.1879, 0.6846, 0.5]], "relaxed_in": "r²SCAN", "starting_structure": "a measured one from the Crystallography Open Database"}, "ground_state": {"method": "r²SCAN", "program": "dft", "energy_above_hull_meV_per_atom": 0, "magnetic_order": "none"}, "run_times": {"this_property": ["r²SCAN DFPT Raman tensors and χ⁽²⁾ with their ground state (20 atoms, 16 k-points, 54-point k-mesh for the density and further k-points of its own for the field's response): 8 s on one H100 GPU."]}}